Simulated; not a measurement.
{"formula": "C10H9ClN4OS", "space_group": "P-1", "property": "spin–orbit splittings at the band edges", "method": {"name": "r²SCAN with spin–orbit coupling", "program": "dft", "known_error": "In our tests on 11 semiconductors with no atom heavier than tellurium, r²SCAN's split-off energies were typically 5% under the measured ones (in Carrier and Wei, arXiv:cond-mat/0403409), while its gaps are usually too narrow, and its spin splittings have had only one test against measurement (Sakano et al., arXiv:1205.3005)."}, "notes": ["The bands, and so the gap, were made self-consistent with spin–orbit coupling, with no atom moved.", "The crystal has an inversion, which with time reversal keeps every level twofold, so no band's spins are split.", "Coordinates of k are in the reciprocal axes of the conventional cell.", "The remaining notes are on the crystal's structure and ground state.", "In a crystal of molecules, the gap in r²SCAN+rVV10 was typically 35 to 45% narrower than by G₀W₀ in our tests."], "structure": {"cell": {"a": 6.751, "b": 7.017, "c": 11.895, "alpha": 83.33, "beta": 85.84, "gamma": 74.82}, "sites": [["C", "2i", 0.0138, 0.2019, 0.1065], ["C", "2i", 0.042, 0.3145, 0.7831], ["C", "2i", 0.0504, 0.8567, 0.1768], ["C", "2i", 0.0655, 0.2718, 0.5735], ["C", "2i", 0.0727, 0.9537, 0.8539], ["C", "2i", 0.1649, 0.2918, 0.6737], ["C", "2i", 0.2265, 0.1659, 0.0982], ["C", "2i", 0.2628, 0.8255, 0.168], ["C", "2i", 0.3522, 0.9792, 0.1289], ["C", "2i", 0.3962, 0.2508, 0.4721], ["H", "2i", 0.0295, 0.8036, 0.6021], ["H", "2i", 0.0814, 0.5493, 0.228], ["H", "2i", 0.0825, 0.6519, 0.9184], ["H", "2i", 0.1434, 0.3341, 0.8459], ["H", "2i", 0.2048, 0.1534, 0.3269], ["H", "2i", 0.2387, 0.9251, 0.8479], ["H", "2i", 0.3611, 0.68, 0.1928], ["H", "2i", 0.3867, 0.719, 0.4253], ["H", "2i", 0.5175, 0.9532, 0.1224], ["O", "2i", 0.1169, 0.7252, 0.4314], ["N", "2i", 0.1009, 0.2427, 0.3771], ["N", "2i", 0.1926, 0.2492, 0.4764], ["N", "2i", 0.3561, 0.2968, 0.6709], ["N", "2i", 0.4632, 0.2779, 0.5726], ["S", "2i", 0.453, 0.7778, 0.6449], ["Cl", "2i", 0.3388, 0.3589, 0.0495]], "relaxed_in": "r²SCAN+rVV10", "starting_structure": "a measured one from the Crystallography Open Database"}, "values": {"r²SCAN_gap_without_the_coupling_eV": 2.92, "r²SCAN_gap_with_the_coupling_eV": 2.92, "valence_top_at": "zone-boundary point k = (0.5, 0.5, 0.5)", "conduction_bottom_at": "near k = (0.38, 0.54, −0.17)", "valence_spin_splitting_meV": 0, "valence_spin_splitting_coefficient_α_eV_Å": 0, "conduction_spin_splitting_meV": 0, "conduction_spin_splitting_coefficient_α_eV_Å": 0}, "ground_state": {"method": "r²SCAN+rVV10", "program": "dft", "energy_above_hull_meV_per_atom": 299, "magnetic_order": "none"}, "notes_on_the_results": {"notes": ["Without the coupling, neither edge is a threefold level that lies clear of the other bands, so no split-off energy is given.", "The remaining notes are on the crystal's structure and ground state.", "Its volume ends 6% smaller than in the measured structure from which it began. The calculation leaves out thermal and zero-point expansion."]}, "run_times": {"this_property": ["r²SCAN single point, 2 runs (52 atoms): 7 s (18 k-points) and 18 s (90 k-points) on 16 vCPUs (AMD EPYC).", "r²SCAN single point with band energies, 2 runs (52 atoms, 18 k-points): 19 s (bands at 61 k-points) and 26 s (bands at 104 k-points) on 16 vCPUs (AMD EPYC).", "r²SCAN+SOC single point with band energies (52 atoms, 18 k-points, with a search for the band edges over many further k-points): 27 s on 16 vCPUs (AMD EPYC).", "Together these used 26 vCPU-minutes."]}}